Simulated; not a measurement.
{"formula": "NdCdGa", "space_group": "P-62m", "property": "Seebeck coefficient against doping and temperature", "of": {"carriers": "electrons"}, "method": {"name": "Boltzmann equation at a constant relaxation time, on r²SCAN's bands with spin–orbit coupling", "program": "VASP 6.6.1 and BoltzTraP2 26.3.1", "known_error": "In our tests on six undoped semimetals at 300 K, it had the wrong sign in four, and missed the measured coefficients by 9 to 177 μV/K. In later tests with our DFT code on ScAs and WSi₂, whose bands overlap by over 1 eV, it had the right signs, and missed their small coefficients by up to 7 μV/K. Our only test on a doped crystal whose bands overlap by over 0.1 eV in r²SCAN was Cu₃SbSe₄, which is really a semiconductor, and there it missed measured coefficients by up to 340 μV/K."}, "notes": ["The bands are VASP's, with its own PAW files, since our DFT code can't give spin–orbit coupling with the PAW files that we made to hold 4f in the core. So their gap without the coupling can differ from the ground state's.", "BoltzTraP2 interpolated the bands from 583 k-points that symmetry leaves distinct, and misses further points near the edges by about 1 meV.", "Each mass is that of one parabolic band with as many electrons and the same conductivity or Seebeck coefficient. Those are of the electrons alone, and count the undoped crystal's own among them.", "The values without an axis are for grains of all orientations side by side.", "While one sign of carrier conducts, the coefficient depends on how the relaxation time changes with energy, and not on its length. The second set of values has scattering in proportion to the density of states, which in doped crystals missed measurements by more, nearly always falling short, and sometimes had the wrong sign. Among undoped semimetals it had the measured sign in CoSi, NbP, NbAs, TaAs and ScAs, but on r²SCAN's bands not in Fe₂VAl.", "Doping only moves the Fermi level in the static crystal's bands, which is crude at 10²¹ per cm³. Phonon drag and polarons are left out, and whether the crystal can be so doped or so heated isn't calculated.", "The remaining notes are on the crystal's structure and ground state.", "Nd is calculated as trivalent, with its 4f electrons held in the core, so their moment and levels are left out. Its PAW file is pslibrary's, regenerated with an added f projector that was set by agreement with VASP."], "caution": "Some of these results are doubtful; see the notes after them.", "values": {"net_doping_per_cm3": [1e+18, 1e+19, 1e+20, 1e+21], "seebeck_coefficient_microvolt_per_K": {"300 K": [-22, -22, -20, -18], "600 K": [-28, -29, -31, -38], "900 K": [-24, -25, -29, -50]}, "seebeck_coefficient_with_scattering_by_density_of_states_microvolt_per_K": {"300 K": [-5, -5, -5, 18], "600 K": [-8, -8, -6, 15], "900 K": [-9, -9, -7, 10]}, "seebeck_coefficient_by_axis_microvolt_per_K": {"a": {"300 K": [-10, -9, -9, -42], "600 K": [-21, -21, -28, -72], "900 K": [-28, -29, -36, -83]}, "c": {"300 K": [-28, -28, -25, -6], "600 K": [-32, -32, -33, -19], "900 K": [-22, -22, -25, -28]}}, "conductivity_over_relaxation_time_1e18_per_ohm_m_s": {"300 K": [40, 40, 42, 58], "600 K": [41, 41, 42, 58], "900 K": [45, 45, 46, 58]}, "conductivity_over_relaxation_time_by_axis_1e18_per_ohm_m_s": {"a": {"300 K": [20, 20, 20, 30], "600 K": [21, 21, 21, 32], "900 K": [24, 24, 25, 35]}, "c": {"300 K": [81, 81, 86, 120], "600 K": [81, 81, 85, 110], "900 K": [86, 86, 88, 100]}}, "undoped_seebeck_coefficient_microvolt_per_K": {"300 K": -22, "600 K": -28, "900 K": -24}, "undoped_seebeck_coefficient_with_scattering_by_density_of_states_microvolt_per_K": {"300 K": -5, "600 K": -8, "900 K": -9}, "undoped_seebeck_coefficient_by_axis_microvolt_per_K": {"a": {"300 K": -10, "600 K": -21, "900 K": -28}, "c": {"300 K": -28, "600 K": -32, "900 K": -22}}, "undoped_conductivity_over_relaxation_time_1e18_per_ohm_m_s": {"300 K": 40, "600 K": 41, "900 K": 45}, "undoped_conductivity_over_relaxation_time_by_axis_1e18_per_ohm_m_s": {"a": {"300 K": 20, "600 K": 21, "900 K": 24}, "c": {"300 K": 81, "600 K": 81, "900 K": 86}}, "undoped_carriers_of_each_sign_per_cm3": {"300 K": 2.5e+20, "600 K": 3.1e+20, "900 K": 4.3e+20}, "fermi_level_above_the_conduction_band_bottom_eV": {"300 K": [0.13, 0.13, 0.15, 0.29], "600 K": [0.13, 0.13, 0.14, 0.27], "900 K": [0.12, 0.12, 0.14, 0.25]}, "conductivity_mass_in_electron_masses": {"300 K": [0.3, 0.31, 0.34, 0.58], "600 K": [0.39, 0.39, 0.41, 0.62], "900 K": [0.51, 0.51, 0.52, 0.69]}, "seebeck_mass_in_electron_masses": {"300 K": [0.84, 0.84, 0.82, 0.98], "600 K": [0.93, 0.93, 0.94, 1.1], "900 K": [1.1, 1.1, 1.1, 1.2]}, "highest_power_factor_over_relaxation_time_1e10_W_per_m_K2_s": {"300 K": 1.9, "600 K": 8.5, "900 K": 14}, "doping_at_that_power_factor_per_cm3": {"300 K": 1e+21, "600 K": 1e+21, "900 K": 1e+21}, "seebeck_coefficient_at_that_power_factor_microvolt_per_K": {"300 K": -18, "600 K": -38, "900 K": -50}, "overlap_of_these_bands_eV": 0.46}, "structure": {"cell": {"a": 7.398, "c": 4.486}, "sites": [["Nd", "3f", 0.4208, 0, 0], ["Cd", "3g", 0.7528, 0, 0.5], ["Ga", "1a", 0, 0, 0], ["Ga", "2d", "1/3", "2/3", 0.5]], "relaxed_in": "r²SCAN", "starting_structure": "a calculated one from the Materials Project"}, "ground_state": {"method": "r²SCAN", "program": "our DFT code", "energy_above_hull_meV_per_atom": 0, "magnetic_order_without_4f_moments": "none"}, "notes_on_the_results": {"notes": ["The undoped crystal's own electrons and holes change the coefficient by 10 μV/K or more up to 10²¹ per cm³ at 300 K, up to 10²¹ at 600 K and up to 10²¹ at 900 K, and the second set's often at heavier doping and lower temperature too. Those values hang on the overlap, and on giving electrons and holes the same relaxation time. r²SCAN can close a real gap. In our DFT code and without spin–orbit coupling, HSE06 gives these bands no gap.", "The bands have an overlap of 0.46 eV, against an overlap of 0.47 eV without spin–orbit coupling. A narrow gap or an overlap can change much with the method, and these results with it. The 4f electrons of Nd are held in the core. That leaves out their moments, which would scatter the carriers, and their levels, which may lie in the gap and trap them.", "Within 0.3 eV of their bottom, the conduction bands have minima at a point near k = (0.22, 0.22, 0) (6 valleys) and at K (2 valleys, 0.26 eV higher). Here k is in the reciprocal axes of the conventional cell. Valleys with a barrier of under 15 meV between them count as one.", "If the real crystal has a gap, even HSE06 may leave it too narrow or closed, since the structure was relaxed without one, which can move the bonds that set it.", "The undoped values hang on the overlap, and the coefficient above all on the assumption that electrons and holes have the same relaxation time.", "The highest power factor is sought among the dopings of 10¹⁷ to 10²¹ per cm³ that give the coefficient the carriers' own sign, and leave the Fermi level within 0.5 eV of the overlap. At 300, 600 and 900 K it is still rising at one of those limits. At 300, 600 and 900 K its coefficient is under 100 μV/K in size, so the carriers' own conduction of heat would leave a poor thermoelectric."]}, "run_times": {"this_property": ["VASP, r²SCAN single point, 2 runs (9 atoms): 2.7 min (36 k-points, light settings) and 8.2 min (243 k-points) on 4 vCPUs (AMD EPYC).", "VASP, r²SCAN single point with band energies (9 atoms, 243 k-points, bands at 291 k-points): 9.6 min on 16 vCPUs (Intel Xeon).", "VASP, r²SCAN+SOC single point with band energies, 4 runs (9 atoms, 324 k-points): from 67 min (bands at 25 k-points) to 3.5 h (bands at 250 k-points) on 16 vCPUs, summing to 10 h.", "BoltzTraP2, band interpolation and Boltzmann transport (9 atoms, 22 bands, 583 irreducible k-points): 29 s on 4 vCPUs (Intel Xeon).", "BoltzTraP2, band interpolation and search for valleys (9 atoms, 22 bands, 583 irreducible k-points): 22 s on 4 vCPUs (Intel Xeon).", "Together these used 165 vCPU-hours."]}}